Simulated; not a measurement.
{"formula": "CaRhF6", "space_group": "R-3", "property": "infrared spectrum", "method": {"name": "PBEsol+U (U = 3.5 eV on Rh), from the harmonic vibrations at Γ and the Born charges", "program": "dft", "known_error": "In our tests of r²SCAN on 200 measured infrared and Raman lines of 41 crystals, half of the frequencies were within 1.6% and nine in ten within 7%, soft ones worst, but no intensity was compared with a measurement; none of those tests was in PBEsol+U."}, "notes": ["By symmetry, the optical modes are 3Ag + 3Eg, seen in Raman spectra alone; and 4Au + 4Eu, seen in infrared spectra alone.", "The lines are at their harmonic, transverse frequencies. Stability away from Γ wasn't calculated. Only some are described one by one, mostly the strongest. Intensities are areas, averaged over directions and for a mole of the formula as it's written. A relative one has the largest as 100, and is null where symmetry forbids the line. Brackets give the direction of the field that is absorbed. Only the main shares of the kinetic energy are given. A line with no motion named may still stretch bonds.", "The remaining notes are on the crystal's structure and ground state.", "r²SCAN can choose the wrong magnetic order, or give one to a crystal that really has none."], "caution": "The crystal's structure or ground state is in some doubt; see the notes after the results.", "structure": {"cell": {"a": 5.253, "c": 14.627}, "sites": [["Ca", "3a", 0, 0, 0], ["Rh", "3b", 0, 0, 0.5], ["F", "18f", -0.0042, 0.2928, 0.4231]], "relaxed_in": "r²SCAN", "starting_structure": "a calculated one from the Materials Project"}, "values": {"infrared_active_lines": 8, "strongest_line_cm-1": 566, "its_intensity_km_per_mol": 1127, "total_intensity_km_per_mol": 2502, "highest_polar_longitudinal_frequency_cm-1": 657, "lines": [{"frequency_cm-1": 91, "symmetry": "Eg", "relative_intensity": null, "raman_active": true, "kinetic_energy": "F 100%", "motion": "turns RhF₆ groups"}, {"frequency_cm-1": 171, "symmetry": "Eu (⊥ c)", "relative_intensity": 14, "raman_active": false, "kinetic_energy": "F 72%, Ca 27%", "motion": "bends RhF₆ groups"}, {"frequency_cm-1": 187, "symmetry": "Au (∥ c)", "relative_intensity": 12, "raman_active": false, "kinetic_energy": "Ca 54%, F 45%"}, {"frequency_cm-1": 218, "symmetry": "Eu (⊥ c)", "relative_intensity": 13, "raman_active": false, "kinetic_energy": "F 46%, Ca 41%"}, {"frequency_cm-1": 252, "symmetry": "Au (∥ c)", "relative_intensity": 3, "raman_active": false, "kinetic_energy": "F 83%, Rh 17%", "motion": "bends RhF₆ groups"}, {"frequency_cm-1": 301, "symmetry": "Au (∥ c)", "relative_intensity": 11, "raman_active": false, "kinetic_energy": "F 57%, Ca 31%", "motion": "bends RhF₆ groups"}, {"frequency_cm-1": 318, "symmetry": "Eu (⊥ c)", "relative_intensity": 16, "raman_active": false, "kinetic_energy": "F 67%, Rh 17%, Ca 16%", "motion": "bends RhF₆ groups"}, {"frequency_cm-1": 566, "symmetry": "Eu (⊥ c)", "relative_intensity": 100, "raman_active": false, "kinetic_energy": "F 70%, Rh 30%", "motion": "stretches Rh–F antisymmetrically"}, {"frequency_cm-1": 570, "symmetry": "Au (∥ c)", "relative_intensity": 54, "raman_active": false, "kinetic_energy": "F 70%, Rh 30%", "motion": "stretches Rh–F antisymmetrically"}, {"frequency_cm-1": 611, "symmetry": "Ag", "relative_intensity": null, "raman_active": true, "kinetic_energy": "F 100%", "motion": "stretches Rh–F symmetrically"}], "all_absorbing_lines_cm-1": [171, 187, 218, 252, 301, 318, 566, 570], "their_relative_intensities": [14, 12, 13, 3, 11, 16, 100, 54]}, "ground_state": {"method": "r²SCAN", "program": "dft", "energy_above_hull_meV_per_atom": 0, "magnetic_order": "ferromagnetic", "kind_of_order_is_decided_in_this_method": false}, "notes_on_the_results": {"notes": ["Perturbation theory here doesn't take r²SCAN with spin, so the crystal was relaxed again in PBEsol+U, with a U of 3.5 eV on Rh. These results are for that crystal, and the structure that is given is the one from which it began. The new cell is 3.7% larger, and its gap on the k-mesh is 1.07 eV.", "The Born charges, as means over directions and each element's atoms, are 2.83 for Ca, 3.40 for Rh and −1.04 for F.", "The remaining notes are on the crystal's structure and ground state.", "Learned potentials relaxed some other structures of this formula and put them higher, and DFT didn't calculate them, so one may still be lower.", "The magnetic order is undecided, since the lowest states are too close to rank with confidence.", "The gap depends on the order: in r²SCAN and on the same k-points, another state, with opposed spins and no net moment, has a gap that is 0.12 eV wider.", "Without a U, the gap in r²SCAN of a compound with moments on an open d shell can be several times too narrow.", "The ground state leaves out spin–orbit coupling, which is strong on Rh, and can change or remove the moments, and with them the order and any gap."]}, "run_times": {"this_property": ["PBEsol+U single point, 5 runs (8 atoms, spin-polarised): from 2 s (50 k-points, light settings) to 11 s (7×7×7 k-mesh) on 4 vCPUs, summing to 25 s.", "PBEsol+U search for the lowest filling of the orbitals, 2 runs (8 atoms, 25 k-points, spin-polarised, light settings): 2 to 11 s each on 4 vCPUs.", "PBEsol+U relaxation (8 atoms, 98 k-points, spin-polarised, 6 steps): 18 s on 4 vCPUs (AMD EPYC).", "PBEsol+U single point with band energies, 2 runs (8 atoms, 7×7×7 k-mesh, spin-polarised): 11 s (bands at 52 k-points) and 12 s (bands at 92 k-points) on 4 vCPUs (AMD EPYC).", "PBEsol+U DFPT Γ-point phonons, permittivity and Born charges with their ground state (8 atoms, 6×6×6 k-mesh, 6×6×6 k-mesh for the field's response in a reduced basis, spin-polarised): 2.9 min on 16 vCPUs (Intel Xeon).", "Together these used 51 vCPU-minutes."]}}